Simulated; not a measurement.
{"subject": "A step of wet etching: the Si–Si bond of Si(SiH₃)(OH)₂–SiH₃, attacked in water by HF with acetic acid, with 3 further water molecules", "context": "The cluster is a free molecule that stands for one site of silicon, with no lattice to hold it. The etchant is met in HF diluted with acetic acid. Clusters and etchants are crossed systematically, so this needn't be a workable etch, and one step's rate isn't a film's etch rate.", "cluster_smiles": "O[Si:1](O)([SiH3])[SiH3:2]", "etchant_smiles": "[FH:3].CC(O)=O", "numbered_atoms": "1 is the centre, 2 leaves it, and 3 or an atom like it attacks. Protons on N, O, S and halogens are free to move, so the names are of the starting forms.", "total_charge": 0, "method": {"search": "A learned potential (OrbMol-v2), with a correction for the solvent that we fitted to DFT, searched at random for the complexes, intermediates and saddles, with protons passing directly or by way of the other molecules. It kept only paths on which the named etchant breaks the named bond, though a water may bind the centre too, and which leave the cluster's other bonds whole. So an attack by another of the molecules, on another bond or on a capping group may be faster. Most of that search ran on a quicker network that we taught to copy the potential, which then refined the lowest. All structures are closed shells, so no path by way of radicals, or of the solid's own electrons and holes, was searched.", "structures_and_vibrations": "B3LYP-D4 in PySCF, in a C-PCM continuum of water with SMD's radii (but at least 2 Å for metals), then converged the lowest candidates, followed each saddle downhill to both its ends by relaxations in short steps, and gave the vibrations, by differences of its forces. Its basis is def2-SVP on H to F, and def2-TZVP on heavier atoms without the main groups' f functions, with diffuse functions on N, chalcogens and halogens. Every structure, vibration and energy here is from DFT or beyond. ", "energies": "Final energies are single points by PySCF, in the def2-TZVPD basis with density fitting, in SMD's continuum of water at 25 °C, with SMD18's radii for Br and I and at least 2 Å for each metal. Elements past Kr have def2's scalar-relativistic core potentials, and there is no other relativity, no spin–orbit coupling and no counterpoise correction. The second continuum is C-PCM, with 1.2 times the van der Waals radii (1.32 Å for H, and at least 2.4 Å for metals) and no surface tensions. The values in a vacuum are on the same structures. There most ions with two or more negative charges don't bind their last electrons, which only the basis holds in. CCSD(T) is a composite estimate of its basis limit in a vacuum, with ωB97M-V's solvation energy added: Hartree–Fock in quadruple zeta, MP2's correlation extrapolated from triple and quadruple zeta (both by PySCF), and Psi4's DLPNO-CCSD(T) less its local MP2 in triple zeta, with its normal cut-offs, but for a tight one on pairs and looser ones on triples. The bases are jun-cc-pV(n+d)Z for H, B to F and Al to Cl, cc-pwCVnZ for the d block, and aug-cc-pwCVnZ less its highest diffuse shell for the heavier p block, with core potentials from Cu on. The d block's outer cores and the heavier p block's d shells are correlated, and other cores are frozen. On 14 small reactions of ours, the local approximation was 0.014 eV (0.6% of their mean size) from canonical CCSD(T) on average, and at most 0.04 eV (3%), and bound every complex a little too weakly.", "charges_and_bond_orders": "Charges, Wiberg's bond orders (both in intrinsic atomic orbitals) and frontier levels are ωB97M-V's in SMD. Atoms are numbered by their lines in that point's own structure, and angles are in degrees.", "free_energies": "A free energy adds to each method's energy the zero-point and thermal terms of a rigid rotor and harmonic oscillator, with Grimme's free-rotor entropy for soft modes, at 1 mol/L. Each state is the lowest arrangement that was found for it, with no symmetry number or entropy of conformers, so values are for one bond. Changes of conformer and of hydrogen bonds, the moves of protons away from an intermediate's centre or within the reactants' and products' complexes, and a metal's uptake of water are all taken to be fast.", "barriers_and_rates": "The barrier is the largest rise in free energy along the path, from the separate reactants, their complex, or any intermediate that is reached before that rise's top. B3LYP-D4, with estimated thermal terms, judges which minima off the path are so reached. But where such a minimum seemed deep enough to raise the barrier, and its way in lay within about 30 kJ/mol of that top, ωB97M-V at 25 °C settles it for all methods. Every method's barrier is along the path that is lowest by ωB97M-V, which needn't be its own lowest. Rates are Eyring's, with no tunnelling or recrossing. The continuum is that of pure water at 25 °C at every temperature, which is a rough stand-in for a hot or concentrated bath, and its own entropy is counted in the energy. Bringing molecules together costs a gas's entropy here, so a barrier from the separate reactants probably grows too fast with temperature, by roughly 15 kJ/mol in 100 K, and these rates give no reliable activation energy."}, "known_errors": "These calculations missed their check against measurements, in every method. On 31 measured rates of molecules in water, ωB97M-V's barriers are 13 kJ/mol (17%) off on average, which is over a hundredfold in rate. It orders 49 of 53 clearly different pairs of molecules' rates rightly, but its differences are about as far off as the measured ones are large. Against 19 etch rates of Si, Ge and their compounds, each taken as one site's barrier, it's 27 kJ/mol (30%) off, and orders only 16 of 21 clear pairs rightly, so it doesn't predict selectivities. Its 22 activation energies are 30 kJ/mol (51%) too low on average. No molecule tested an oxidation, fluoride's attack on Si, or any bond of Si or Ge but Si–O, and nothing tested HfO₂, ZrO₂, a low-k film or any III–V compound but AlN. For Si–Si and Si–H bonds, ωB97M-V's barriers are 4 kJ/mol (5%) off on average against five etch rates of silicon, in baths with no oxidant. In our own tests, three new searches in place of the one, with an earlier and less thorough way of following them up, moved 102 barriers by 4 kJ/mol (6%) on average, 13 of them by over 10, and by at most 26. Converging and vibrating the structures again in a triple-zeta basis on every atom moved 21 smaller cases' barriers by 1.2 kJ/mol (1.4%) on average, and by at most 4. The forces leave out the grid's response. Adding it, on a finer grid, moved 34 structures' free energies by 0.3 kJ/mol on average (0.4% of a typical barrier), and by at most 3.", "separate_reactants": {"about": "The zero of every level is the cluster alone at 1 mol/L, and the etchant together with its waters at 1 mol/L, each in the continuum. That leaves out the coming together of C₂H₄O₂ and HF from a dilute bath, whose free energy is +5 kJ/mol by ωB97M-V at 1 mol/L, from three waters round each.", "cluster": {"centre": "Si2", "centre's_charge": 1.08, "centre's_neighbours": [{"atoms": "Si2–Si5", "group": "SiH₃, which leaves", "length_ang": 2.353, "bond_order": 0.93, "charge": 0.33}, {"atoms": "Si2–O1", "group": "OH", "length_ang": 1.664, "bond_order": 0.75, "charge": -0.91, "hydrogen_bonds_accepted": 0, "angle_from_the_leaving_atom": 111}, {"atoms": "Si2–O3", "group": "OH", "length_ang": 1.664, "bond_order": 0.75, "charge": -0.91, "hydrogen_bonds_accepted": 0, "angle_from_the_leaving_atom": 104}, {"atoms": "Si2–Si4", "group": "SiH₃", "length_ang": 2.353, "bond_order": 0.93, "charge": 0.33, "angle_from_the_leaving_atom": 115}], "highest_filled_eV": -9.265, "lowest_empty_eV": 0.773}, "etchant_with_its_waters": {"molecules": "C₂H₄O₂ + HF + 3 H₂O", "highest_filled_eV": -10.749}}, "mechanism": "associative: the centre takes a new group, and the bond breaks afterwards", "lowest_path_found": [{"point": "the reactants' complex", "molecules": "Si₃H₈O₂ + C₂H₄O₂ + HF + 3 H₂O", "free_energy_at_25_C_kJ_per_mol": {"ωB97M-V": 16.3, "PBE0-D3(BJ)": 11.2, "r²SCAN-D4": 9.4, "LC-ωPBE-D3(BJ)": 14.5, "ωB97M-V in C-PCM": 22.6}, "energy_without_thermal_terms_by_ωB97M-V_kJ_per_mol": -43.8, "centre": "Si2", "centre's_charge": 1.05, "centre's_neighbours": [{"atoms": "Si2–Si5", "group": "SiH₃, which leaves", "length_ang": 2.361, "bond_order": 0.92, "charge": 0.3}, {"atoms": "Si2–O1", "group": "OH", "length_ang": 1.674, "bond_order": 0.72, "charge": -0.88, "hydrogen_bonds_accepted": 2, "angle_from_the_leaving_atom": 108}, {"atoms": "Si2–O3", "group": "OH", "length_ang": 1.653, "bond_order": 0.78, "charge": -0.92, "hydrogen_bonds_accepted": 0, "angle_from_the_leaving_atom": 111}, {"atoms": "Si2–Si4", "group": "SiH₃", "length_ang": 2.348, "bond_order": 0.95, "charge": 0.36, "angle_from_the_leaving_atom": 114}]}, {"point": "saddle 1", "what": "Between the two ends of its descents, Si2–F6 forms.", "unstable_mode_per_cm": "60i", "that_mode_mostly_changes": ["Si2–F6"], "free_energy_at_25_C_kJ_per_mol": {"ωB97M-V": 44.0, "PBE0-D3(BJ)": 45.2, "r²SCAN-D4": 37.6, "LC-ωPBE-D3(BJ)": 46.3, "ωB97M-V in C-PCM": 50.6}, "energy_without_thermal_terms_by_ωB97M-V_kJ_per_mol": -24.6, "centre": "Si2", "centre's_charge": 1.07, "centre's_neighbours": [{"atoms": "Si2–Si5", "group": "SiH₃, which leaves", "length_ang": 2.34, "bond_order": 0.93, "charge": 0.34}, {"atoms": "Si2–O1", "group": "OH", "length_ang": 1.691, "bond_order": 0.68, "charge": -0.86, "hydrogen_bonds_accepted": 1, "angle_from_the_leaving_atom": 114}, {"atoms": "Si2–O3", "group": "OH", "length_ang": 1.718, "bond_order": 0.65, "charge": -0.89, "hydrogen_bonds_accepted": 1, "angle_from_the_leaving_atom": 100}, {"atoms": "Si2–Si4", "group": "SiH₃", "length_ang": 2.342, "bond_order": 0.93, "charge": 0.35, "angle_from_the_leaving_atom": 121}, {"atoms": "Si2–F6", "group": "F", "length_ang": 2.241, "bond_order": 0.18, "charge": -0.66, "hydrogen_bonds_accepted": 1, "angle_from_the_leaving_atom": 77}]}, {"point": "intermediate 1", "what": "an adduct", "molecules": "Si₃H₈O₂F⁻ + C₂H₄O₂ + H₃O⁺ + 2 H₂O", "free_energy_at_25_C_kJ_per_mol": {"ωB97M-V": 36.6, "PBE0-D3(BJ)": 37.0, "r²SCAN-D4": 29.7, "LC-ωPBE-D3(BJ)": 39.1, "ωB97M-V in C-PCM": 43.3}, "energy_without_thermal_terms_by_ωB97M-V_kJ_per_mol": -33.1, "centre": "Si2", "centre's_charge": 1.12, "centre's_neighbours": [{"atoms": "Si2–Si5", "group": "SiH₃, which leaves", "length_ang": 2.355, "bond_order": 0.92, "charge": 0.32}, {"atoms": "Si2–O1", "group": "OH", "length_ang": 1.711, "bond_order": 0.65, "charge": -0.84, "hydrogen_bonds_accepted": 1, "angle_from_the_leaving_atom": 118}, {"atoms": "Si2–O3", "group": "OH", "length_ang": 1.809, "bond_order": 0.53, "charge": -0.87, "hydrogen_bonds_accepted": 1, "angle_from_the_leaving_atom": 96}, {"atoms": "Si2–Si4", "group": "SiH₃", "length_ang": 2.355, "bond_order": 0.91, "charge": 0.3, "angle_from_the_leaving_atom": 124}, {"atoms": "Si2–F6", "group": "F", "length_ang": 1.834, "bond_order": 0.38, "charge": -0.64, "hydrogen_bonds_accepted": 1, "angle_from_the_leaving_atom": 85}]}, {"point": "saddle 2", "what": "Between the two ends of its descents, Si2–Si5 breaks, H15 moves from O3 to Si5 and H31 moves from O13 to O3.", "unstable_mode_per_cm": "81i", "that_mode_mostly_changes": ["Si2–Si5", "Si5–H15"], "free_energy_at_25_C_kJ_per_mol": {"ωB97M-V": 66.8, "PBE0-D3(BJ)": 68.0, "r²SCAN-D4": 61.8, "LC-ωPBE-D3(BJ)": 82.0, "ωB97M-V in C-PCM": 80.4}, "energy_without_thermal_terms_by_ωB97M-V_kJ_per_mol": 9.3, "centre": "Si2", "centre's_charge": 1.5, "centre's_neighbours": [{"atoms": "Si2–Si5", "group": "SiH₃, which leaves", "length_ang": 3.232, "bond_order": 0.22, "charge": -0.25}, {"atoms": "Si2–O1", "group": "OH", "length_ang": 1.644, "bond_order": 0.75, "charge": -0.9, "hydrogen_bonds_accepted": 1, "angle_from_the_leaving_atom": 85}, {"atoms": "Si2–O3", "group": "OH", "length_ang": 1.678, "bond_order": 0.68, "charge": -0.86, "hydrogen_bonds_accepted": 1, "angle_from_the_leaving_atom": 79}, {"atoms": "Si2–Si4", "group": "SiH₃", "length_ang": 2.323, "bond_order": 0.93, "charge": 0.32, "angle_from_the_leaving_atom": 75}, {"atoms": "Si2–F6", "group": "F", "length_ang": 1.65, "bond_order": 0.56, "charge": -0.61, "hydrogen_bonds_accepted": 0, "angle_from_the_leaving_atom": 175}], "other_changing_bonds": [{"atoms": "Si5–H15", "length_ang": 2.646, "bond_order": 0.04}]}, {"point": "the products' complex", "molecules": "Si₂H₅O₂F + C₂H₄O₂ + SiH₄ + 3 H₂O", "free_energy_at_25_C_kJ_per_mol": {"ωB97M-V": -122.0, "PBE0-D3(BJ)": -100.3, "r²SCAN-D4": -114.4, "LC-ωPBE-D3(BJ)": -108.6, "ωB97M-V in C-PCM": -116.7}, "energy_without_thermal_terms_by_ωB97M-V_kJ_per_mol": -174.6, "centre": "Si2", "centre's_charge": 1.59, "centre's_neighbours": [{"atoms": "Si2–Si5", "group": "SiH₄, which leaves", "length_ang": 4.278, "bond_order": 0, "charge": 0.57}, {"atoms": "Si2–O1", "group": "OH", "length_ang": 1.641, "bond_order": 0.75, "charge": -0.91, "hydrogen_bonds_accepted": 1}, {"atoms": "Si2–O3", "group": "OH", "length_ang": 1.618, "bond_order": 0.83, "charge": -0.93, "hydrogen_bonds_accepted": 0}, {"atoms": "Si2–Si4", "group": "SiH₃", "length_ang": 2.341, "bond_order": 0.91, "charge": 0.29}, {"atoms": "Si2–F6", "group": "F", "length_ang": 1.629, "bond_order": 0.6, "charge": -0.6, "hydrogen_bonds_accepted": 0}]}], "barrier": {"at_25_C_kJ_per_mol": {"ωB97M-V": 66.8, "PBE0-D3(BJ)": 68.0, "r²SCAN-D4": 61.8, "LC-ωPBE-D3(BJ)": 82.0, "ωB97M-V in C-PCM": 80.4}, "range_over_the_methods_kJ_per_mol": 20.2, "that_range_as_percent_of_ωB97M-V's_barrier": 30, "by_ωB97M-V_it_runs": "from the separate reactants to saddle 2", "its_parts_by_ωB97M-V_kJ_per_mol": {"energy_in_a_vacuum": 65.3, "the_continuum": -56.0, "zero_point_energy": 2.1, "thermal_enthalpy": -1.0, "minus_T_times_entropy": 56.3}, "the_same_rise_by_the_structures'_B3LYP-D4_kJ_per_mol": 85.2}, "rates": [{"celsius": 25, "barrier_by_ωB97M-V_kJ_per_mol": 66.8, "log10_of_the_rate_per_second_with_1_mol_per_L_of_etchant_with_its_parts_together": {"ωB97M-V": 1.1, "PBE0-D3(BJ)": 0.9, "r²SCAN-D4": 2.0, "LC-ωPBE-D3(BJ)": -1.6, "ωB97M-V in C-PCM": -1.3}}, {"celsius": 80, "barrier_by_ωB97M-V_kJ_per_mol": 77.6, "log10_of_the_rate_per_second_with_1_mol_per_L_of_etchant_with_its_parts_together": {"ωB97M-V": 1.4, "PBE0-D3(BJ)": 1.2, "r²SCAN-D4": 2.1, "LC-ωPBE-D3(BJ)": -0.9, "ωB97M-V in C-PCM": -0.6}}], "another_path": {"mechanism": "associative: the centre takes a new group, and the bond breaks afterwards", "points": ["the reactants' complex", {"point": "saddle 3", "what": "Between the two ends of its descents, Si2–F6 forms, H29 moves from O12 to O3 and H30 moves from O11 to O12.", "unstable_mode_per_cm": "482i", "that_mode_mostly_changes": ["O11–H30", "O12–H30"], "free_energy_at_25_C_kJ_per_mol": {"ωB97M-V": 50.3, "PBE0-D3(BJ)": 50.4, "r²SCAN-D4": 42.7, "LC-ωPBE-D3(BJ)": 48.6, "ωB97M-V in C-PCM": 65.4}, "energy_without_thermal_terms_by_ωB97M-V_kJ_per_mol": -4.9, "centre": "Si2", "centre's_charge": 1.06, "centre's_neighbours": [{"atoms": "Si2–Si5", "group": "SiH₃, which leaves", "length_ang": 2.342, "bond_order": 0.94, "charge": 0.35}, {"atoms": "Si2–O1", "group": "OH", "length_ang": 1.673, "bond_order": 0.71, "charge": -0.88, "hydrogen_bonds_accepted": 1, "angle_from_the_leaving_atom": 113}, {"atoms": "Si2–O3", "group": "OH", "length_ang": 1.712, "bond_order": 0.66, "charge": -0.86, "hydrogen_bonds_accepted": 1, "angle_from_the_leaving_atom": 101}, {"atoms": "Si2–Si4", "group": "SiH₃", "length_ang": 2.343, "bond_order": 0.94, "charge": 0.36, "angle_from_the_leaving_atom": 120}, {"atoms": "Si2–F6", "group": "F", "length_ang": 2.475, "bond_order": 0.11, "charge": -0.65, "hydrogen_bonds_accepted": 2, "angle_from_the_leaving_atom": 74}], "other_changing_bonds": [{"atoms": "O3–H29", "length_ang": 1.634, "bond_order": 0.14}, {"atoms": "O11–H30", "length_ang": 1.235, "bond_order": 0.4}, {"atoms": "O12–H30", "length_ang": 1.187, "bond_order": 0.44}]}, {"point": "intermediate 2", "what": "an adduct", "molecules": "Si₃H₉O₂F + C₂H₄O₂ + 3 H₂O", "free_energy_at_25_C_kJ_per_mol": {"ωB97M-V": 13.2, "PBE0-D3(BJ)": 19.5, "r²SCAN-D4": 15.7, "LC-ωPBE-D3(BJ)": 17.3, "ωB97M-V in C-PCM": 17.3}, "energy_without_thermal_terms_by_ωB97M-V_kJ_per_mol": -53.5, "centre": "Si2", "centre's_charge": 1.11, "centre's_neighbours": [{"atoms": "Si2–Si5", "group": "SiH₃, which leaves", "length_ang": 2.355, "bond_order": 0.93, "charge": 0.33}, {"atoms": "Si2–O1", "group": "OH", "length_ang": 1.689, "bond_order": 0.69, "charge": -0.86, "hydrogen_bonds_accepted": 1, "angle_from_the_leaving_atom": 118}, {"atoms": "Si2–O3", "group": "OH₂", "length_ang": 2.07, "bond_order": 0.31, "charge": -0.73, "hydrogen_bonds_accepted": 0, "angle_from_the_leaving_atom": 88}, {"atoms": "Si2–Si4", "group": "SiH₃", "length_ang": 2.357, "bond_order": 0.92, "charge": 0.32, "angle_from_the_leaving_atom": 123}, {"atoms": "Si2–F6", "group": "F", "length_ang": 1.722, "bond_order": 0.48, "charge": -0.65, "hydrogen_bonds_accepted": 0, "angle_from_the_leaving_atom": 92}]}, {"point": "saddle 4", "what": "Between the two ends of its descents, Si2–Si5 breaks, H15 moves from O3 to Si5, H27 moves from O10 to O3 and H31 moves from O1 to O11.", "unstable_mode_per_cm": "79i", "that_mode_mostly_changes": ["Si2–Si5"], "free_energy_at_25_C_kJ_per_mol": {"ωB97M-V": 75.5, "PBE0-D3(BJ)": 79.1, "r²SCAN-D4": 76.1, "LC-ωPBE-D3(BJ)": 94.1, "ωB97M-V in C-PCM": 86.7}, "energy_without_thermal_terms_by_ωB97M-V_kJ_per_mol": 17.7, "centre": "Si2", "centre's_charge": 1.48, "centre's_neighbours": [{"atoms": "Si2–Si5", "group": "SiH₃, which leaves", "length_ang": 3.227, "bond_order": 0.23, "charge": -0.23}, {"atoms": "Si2–O1", "group": "OH", "length_ang": 1.675, "bond_order": 0.69, "charge": -0.87, "hydrogen_bonds_accepted": 1, "angle_from_the_leaving_atom": 178}, {"atoms": "Si2–O3", "group": "OH", "length_ang": 1.662, "bond_order": 0.72, "charge": -0.86, "hydrogen_bonds_accepted": 1, "angle_from_the_leaving_atom": 80}, {"atoms": "Si2–Si4", "group": "SiH₃", "length_ang": 2.318, "bond_order": 0.94, "charge": 0.34, "angle_from_the_leaving_atom": 74}, {"atoms": "Si2–F6", "group": "F", "length_ang": 1.642, "bond_order": 0.58, "charge": -0.58, "hydrogen_bonds_accepted": 1, "angle_from_the_leaving_atom": 80}], "other_changing_bonds": [{"atoms": "O1–H31", "length_ang": 1.543, "bond_order": 0.17}, {"atoms": "O11–H31", "length_ang": 1.025, "bond_order": 0.65}]}, "the products' complex"], "barrier_at_25_C_kJ_per_mol": {"ωB97M-V": 75.5, "PBE0-D3(BJ)": 79.1, "r²SCAN-D4": 76.1, "LC-ωPBE-D3(BJ)": 94.1, "ωB97M-V in C-PCM": 86.7}}, "net_reaction": {"about": "That bond's reaction with the neutral reagent, between separate molecules in the continuum with no explicit water, each at 1 mol/L but for water, which is pure. Against eight measured equilibria, ωB97M-V's net reactions are 28 kJ/mol (109%) too favourable for the four in which HF replaces a borate's OH, and 6 (47%) off on average for the rest. Against the NBS tables (Wagman et al., J. Phys. Chem. Ref. Data 11, Suppl. 2, 1982), ωB97M-V in SMD hydrates a lone HF 14 kJ/mol (43%) too weakly, and a water 4 kJ/mol (16%) too strongly, which by itself makes the side with HF too high.", "smiles": "F + O[Si](O)([SiH3])[SiH3] >> O[Si](O)(F)[SiH3] + [SiH4]", "free_energy_at_25_C_kJ_per_mol": {"ωB97M-V": -163.4, "PBE0-D3(BJ)": -140.1, "r²SCAN-D4": -158.7, "LC-ωPBE-D3(BJ)": -147.7, "CCSD(T)": -158.3, "ωB97M-V in C-PCM": -165.0}, "energy_without_thermal_terms_by_ωB97M-V_kJ_per_mol": -156.4}, "other_saddles_or_held_points": {"about": "These are the structures' own B3LYP-D4 energies, with no thermal terms, above the reactants' complex. None is on the paths above.", "list": [{"between": ["intermediate 1", "an intermediate with the bond broken and a new group on the centre"], "is_a_saddle": true, "energy_kJ_per_mol": 68.7, "changing_bonds_ang": ["Si–Si 3.34"]}, {"between": ["the products' complex", "an intermediate with the bond broken and a new group on the centre"], "is_a_saddle": true, "energy_kJ_per_mol": 83.4, "changing_bonds_ang": ["O–H 1.03", "O–H 3.23"]}]}, "starts_in_the_search": 7725, "series": ["Si–SiH₃, with OH or SiH₃ on the centre, in which what changes is the number of SiH₃ groups on the centre", "Si(SiH₃)–SiH₃, with H or OH on the centre, in which what changes is the number of OH groups on the centre", "Si(SiH₃)–SiH₃, with OH or F on the centre, in which what changes is the number of F groups on the centre", "M(OH)₂ with two M′H₃ groups, one of which leaves, in which what changes is the elements M and M′", "Si(SiH₃)(OH)₂–SiH₃ with each etchant"], "structures_ang": {"the separate cluster": ["O -1.272 -1.494 0.429", "Si -0.250 -0.180 0.429", "O -0.117 0.490 1.946", "Si -1.259 1.321 -1.077", "Si 1.951 -0.820 -0.104", "H -1.014 -2.288 0.924", "H -0.899 0.903 2.347", "H -2.605 1.724 -0.587", "H -0.422 2.542 -1.217", "H -1.409 0.693 -2.417", "H 2.867 0.349 -0.034", "H 1.998 -1.378 -1.482", "H 2.433 -1.861 0.844"], "the reactants' complex": ["O 0.380 0.845 -0.932", "Si -1.264 0.651 -1.182", "O -2.140 1.732 -0.290", "Si -1.629 1.202 -3.435", "Si -1.850 -1.566 -0.618", "F -2.028 1.414 2.370", "C 1.544 -2.395 2.604", "C 1.604 -1.670 1.296", "O 1.906 -2.419 0.264", "O 1.363 -0.461 1.187", "O 1.050 3.199 0.533", "O 2.036 -1.173 -2.032", "O 0.327 1.604 2.602", "H 0.780 0.367 -0.157", "H -2.173 1.621 0.690", "H -1.196 2.599 -3.710", "H -0.851 0.284 -4.309", "H -3.069 1.073 -3.779", "H -1.521 -1.863 0.802", "H -1.119 -2.531 -1.481", "H -3.310 -1.775 -0.815", "H -0.968 1.492 2.498", "H 1.537 -1.683 3.438", "H 0.611 -2.982 2.622", "H 2.383 -3.099 2.695", "H 1.929 -1.902 -0.614", "H 0.825 2.528 -0.146", "H 0.442 3.937 0.368", "H 1.474 -0.377 -1.925", "H 1.607 -1.694 -2.729", "H 0.720 0.762 2.265", "H 0.600 2.278 1.921"], "saddle 1": ["O 0.926 -0.859 -0.292", "Si 0.495 -1.246 1.297", "O -0.239 -2.773 1.010", "Si 2.311 -1.726 2.696", "Si -1.356 -0.056 2.091", "F 1.367 0.767 1.758", "C 0.263 4.039 -1.309", "C 0.670 2.769 -0.624", "O 0.699 1.676 -1.209", "O 0.974 2.890 0.640", "O -0.471 -1.639 -2.283", "O -0.957 0.722 -3.163", "O -2.245 -2.796 -0.838", "H 1.001 0.106 -0.497", "H 0.348 -3.520 0.817", "H 2.501 -3.193 2.903", "H 2.106 -1.126 4.043", "H 3.585 -1.196 2.140", "H -2.614 -0.857 2.076", "H -1.595 1.151 1.255", "H -1.142 0.391 3.494", "H -1.859 1.042 -3.007", "H 0.229 3.900 -2.396", "H 0.953 4.853 -1.043", "H -0.739 4.322 -0.945", "H -2.489 -3.699 -1.095", "H 1.160 1.962 1.098", "H -1.269 -2.104 -1.839", "H -0.764 -0.736 -2.676", "H -0.388 1.214 -2.520", "H 0.141 -1.388 -1.492", "H -1.600 -2.893 -0.090"], "intermediate 1": ["O -1.114 -0.050 0.793", "Si 0.198 -0.838 1.557", "O 1.035 0.720 1.935", "Si 1.968 -1.563 0.181", "Si -0.081 -1.497 3.800", "F -0.610 -2.431 1.142", "C 1.162 3.546 -1.866", "C 0.756 2.632 -0.749", "O -0.383 2.155 -0.653", "O 1.699 2.380 0.123", "O -1.813 1.007 -2.722", "O -1.444 -3.240 -1.264", "O -2.506 -0.894 -1.121", "H -0.872 0.844 0.451", "H 0.624 1.245 2.640", "H 3.073 -0.581 -0.005", "H 1.461 -1.911 -1.178", "H 2.584 -2.806 0.730", "H 0.831 -2.633 4.120", "H -1.468 -1.972 4.071", "H 0.215 -0.419 4.789", "H -1.202 0.755 -3.433", "H 0.342 3.670 -2.583", "H 2.052 3.138 -2.370", "H 1.442 4.524 -1.446", "H -1.963 -0.589 -0.278", "H 1.397 1.712 0.860", "H -1.271 1.530 -2.085", "H -0.692 -3.320 -1.872", "H -1.044 -3.079 -0.376", "H -2.249 -0.221 -1.846", "H -2.127 -1.813 -1.348"], "saddle 2": ["O -1.282 1.065 -0.598", "Si -2.339 -0.158 -0.298", "O -2.274 -0.743 1.273", "Si -2.805 -1.640 -2.025", "Si 0.246 -2.089 -0.491", "F -3.725 0.721 -0.133", "C 3.622 1.007 0.370", "C 2.302 1.170 -0.316", "O 2.366 1.331 -1.612", "O 1.226 1.127 0.299", "O 0.126 1.500 -2.923", "O 0.911 0.801 2.913", "O -1.508 0.840 3.198", "H -0.348 1.024 -0.266", "H -1.584 -1.438 1.306", "H -4.049 -1.278 -2.775", "H -1.688 -1.661 -3.001", "H -3.009 -3.000 -1.466", "H 0.267 -3.531 -0.978", "H 1.318 -2.214 0.587", "H 1.105 -1.479 -1.584", "H 1.100 0.905 1.936", "H 4.410 1.566 -0.151", "H 3.548 1.313 1.420", "H 3.882 -0.065 0.337", "H 1.456 1.385 -2.074", "H -0.566 1.344 -2.241", "H 0.059 0.746 -3.530", "H -0.387 0.806 3.092", "H 1.272 -0.065 3.165", "H -1.890 0.221 2.493", "H -1.760 0.489 4.070"], "the products' complex": ["O -1.427 1.619 0.243", "Si -2.418 0.311 0.223", "O -2.016 -0.816 1.313", "Si -2.660 -0.647 -1.899", "Si 0.564 -2.758 0.246", "F -3.854 0.963 0.630", "C 3.092 0.095 -0.878", "C 1.820 0.883 -0.902", "O 1.420 1.241 -2.098", "O 1.201 1.190 0.125", "O -0.665 2.813 -2.172", "O 1.798 0.482 2.709", "O -0.686 -0.281 3.515", "H -0.443 1.473 0.223", "H 0.901 -2.215 1.581", "H -3.557 0.199 -2.729", "H -1.337 -0.731 -2.564", "H -3.241 -2.010 -1.797", "H -0.645 -3.611 0.333", "H 1.700 -3.580 -0.243", "H 0.330 -1.651 -0.709", "H 1.672 0.699 1.755", "H 3.248 -0.355 0.109", "H 3.074 -0.678 -1.660", "H 3.928 0.777 -1.105", "H 0.589 1.831 -2.088", "H -1.174 2.557 -1.374", "H -1.240 2.598 -2.924", "H 0.228 0.011 3.256", "H 2.385 -0.289 2.714", "H -1.063 0.465 4.006", "H -1.523 -0.587 2.161"], "saddle 3": ["O -0.554 -0.563 -0.901", "Si 0.143 -1.222 0.470", "O -0.180 -2.886 0.230", "Si 2.472 -0.970 0.515", "Si -1.104 -0.816 2.411", "F 0.580 1.137 1.079", "C 1.163 3.796 -2.693", "C 0.758 2.714 -1.733", "O 0.032 1.768 -2.060", "O 1.241 2.854 -0.523", "O -2.916 -1.453 -1.617", "O -2.663 -3.508 -0.375", "O 1.581 1.965 3.381", "H -0.308 0.354 -1.196", "H 0.371 -3.357 -0.416", "H 3.156 -2.230 0.101", "H 2.942 -0.646 1.887", "H 2.916 0.100 -0.415", "H -1.922 -2.005 2.790", "H -2.041 0.322 2.223", "H -0.215 -0.513 3.563", "H -3.230 -3.508 0.415", "H 0.689 3.647 -3.670", "H 2.259 3.787 -2.804", "H 0.883 4.778 -2.281", "H 1.201 1.632 2.530", "H 0.939 2.094 0.127", "H -2.955 -1.613 -2.575", "H -1.713 -3.377 -0.056", "H -2.870 -2.527 -1.010", "H -2.018 -1.032 -1.425", "H 1.362 1.277 4.026"], "intermediate 2": ["O -1.270 0.429 -2.403", "Si 0.232 1.086 -1.994", "O 0.437 -0.709 -0.984", "Si 0.393 2.198 0.078", "Si 2.103 0.492 -3.295", "F -0.022 2.520 -2.914", "C -1.850 -0.046 3.345", "C -1.795 -0.571 1.944", "O -2.923 -0.498 1.282", "O -0.760 -1.016 1.434", "O 1.736 -1.091 2.588", "O 2.822 -1.171 0.089", "O -2.827 -1.362 -1.140", "H -2.408 -2.234 -1.198", "H -0.162 -0.865 -0.212", "H -0.893 2.082 0.820", "H 1.461 1.625 0.938", "H 0.679 3.648 -0.099", "H 3.179 1.504 -3.106", "H 1.714 0.519 -4.733", "H 2.679 -0.846 -2.999", "H -2.227 -0.747 -1.637", "H -0.989 -0.400 3.924", "H -2.794 -0.328 3.831", "H -1.815 1.056 3.292", "H 2.543 -1.145 1.041", "H -2.837 -0.859 0.324", "H 0.800 -1.080 2.279", "H 1.360 -0.883 -0.627", "H 3.422 -0.417 -0.021", "H -1.812 1.019 -2.950", "H 1.825 -1.909 3.101"], "saddle 4": ["O 0.202 0.092 -0.777", "Si 0.246 -0.153 0.879", "O 0.428 1.425 1.369", "Si 1.852 -1.787 1.234", "Si 0.385 -0.549 4.079", "F -1.283 -0.673 1.173", "C -0.748 4.877 -1.845", "C -0.454 3.575 -1.164", "O -0.579 2.479 -1.711", "O -0.042 3.707 0.084", "O -0.657 -1.792 -2.289", "O -2.421 -2.649 -0.621", "O 1.180 -3.575 -2.572", "H -0.108 0.980 -1.110", "H 0.506 1.490 2.340", "H 2.309 -2.428 -0.040", "H 1.321 -2.861 2.108", "H 3.038 -1.153 1.860", "H -0.581 -1.691 4.351", "H -0.176 0.453 5.083", "H 1.558 -1.046 4.911", "H -1.392 -2.189 -1.697", "H -1.512 5.425 -1.271", "H -1.095 4.706 -2.870", "H 0.162 5.496 -1.852", "H 1.840 -3.462 -1.866", "H 0.134 2.823 0.525", "H 0.078 -2.495 -2.411", "H -3.342 -2.490 -0.884", "H -2.258 -2.043 0.125", "H -0.267 -1.019 -1.740", "H 1.677 -3.475 -3.400"]}, "run_times": ["search by a learned potential (OrbMol-v2) plus a model of solvation (32 atoms): 1,040 s on 32 vCPUs (AMD EPYC).", "convergence of saddles, with the descents to their ends, by B3LYP-D4 in C-PCM water, in PySCF, 6 runs (32 atoms): 671 to 1,312 s each on 16 vCPUs (AMD EPYC, Intel Xeon).", "relaxation of the lowest candidates by B3LYP-D4 in C-PCM water, in PySCF, 4 runs (32 atoms): 370 to 725 s each on 16 vCPUs (AMD EPYC, Intel Xeon).", "vibrations by B3LYP-D4 in C-PCM water, in PySCF, 8 runs (32 atoms): 784 to 1,382 s each on 32 vCPUs (AMD EPYC, Intel Xeon).", "search by a learned potential (OrbMol-v2) plus a model of solvation, 2 runs (13 to 19 atoms): 25 to 799 s each on 16 vCPUs (AMD EPYC).", "relaxation of the lowest candidates by B3LYP-D4 in C-PCM water, in PySCF, 5 runs (2 to 19 atoms): 12 to 205 s each on 4 vCPUs (AMD EPYC, Intel Xeon).", "vibrations by B3LYP-D4 in C-PCM water, in PySCF, 4 runs (2 to 13 atoms): 7 to 368 s each on 4 vCPUs (AMD EPYC).", "vibrations by B3LYP-D4 in C-PCM water, in PySCF (19 atoms): 214 s on 16 vCPUs (AMD EPYC).", "search by a learned potential (OrbMol-v2) plus a model of solvation, 3 runs (2 to 10 atoms): 11 to 263 s each on 4 vCPUs (AMD EPYC).", "def2-TZVPD single points in PySCF, in four functionals in SMD water, and in ωB97M-V also in C-PCM and a vacuum, 8 runs (32 atoms): 623 to 1,170 s each on 8 vCPUs (AMD EPYC, Intel Xeon).", "def2-TZVPD single points in PySCF, in four functionals in SMD water, and in ωB97M-V also in C-PCM and a vacuum, 5 runs (2 to 19 atoms): 11 to 358 s each on 4 vCPUs (AMD EPYC)."]}